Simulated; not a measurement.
{"formula": "RbAcSnS3", "space_group": "P2_1/m", "property": "refractive index and optical absorption", "method": {"name": "r²SCAN+rVV10 by independent particles, moved to HSE06's gap, without excitons, local fields, phonons or spin–orbit coupling", "program": "dft", "known_error": "In our tests on 54 crystals with direct gaps over 1.2 eV, it missed the refractive index measured below the gap by 3% on average, while Abbe numbers were about a quarter too high, and absorption near the edge was often only half the measured."}, "notes": ["The onsets share the error of HSE06's gap. In our tests on 150 semiconductors to which it gave 1 to 4 eV, HSE06 missed the measured gap by 0.3 eV on average, and was up to about 1 eV too narrow in ionic ones.", "The remaining notes are on the crystal's structure and ground state.", "The gap in r²SCAN+rVV10 is typically 20 to 30% too narrow, by our tests."], "caution": "Some of these results are doubtful; see the notes after them.", "values": {"refractive_index_at_long_wavelengths": 2.35, "electronic_permittivity": 5.51, "refractive_index_at_589_nm": 2.52, "refractive_index_at_589_nm_by_polarisation": {"nearly perpendicular to the bc plane": 2.22, "at 6° from c": 2.29, "along b": 3.01}, "birefringence_at_long_wavelengths": 0.375, "birefringence_at_589_nm": 0.788, "abbe_number": null, "onset_of_direct_absorption_at_1_per_μm_eV": 1.81, "onset_above_band_gap_eV": 0.13, "onset_of_direct_absorption_at_10_per_μm_eV": 2.67, "direct_absorption_at_589_nm_per_μm": 3.2, "efficiency_of_an_ideal_solar_cell_0.5_μm_thick_by_direct_absorption_percent": 23.3}, "structure": {"cell": {"a": 8.462, "b": 4.241, "c": 11.584, "beta": 103.88}, "sites": [["Rb", "2e", 0.2543, 0.25, 0.2817], ["Ac", "2e", 0.6661, 0.25, 0.1459], ["Sn", "2e", 0.1415, 0.25, 0.565], ["S", "2e", 0.079, 0.25, 0.7667], ["S", "2e", 0.5832, 0.25, 0.8842], ["S", "2e", 0.6622, 0.25, 0.4053]], "relaxed_in": "r²SCAN+rVV10", "starting_structure": "a calculated one from the Alexandria database"}, "ground_state": {"method": "r²SCAN+rVV10", "program": "dft", "energy_above_hull_meV_per_atom": 65, "magnetic_order": "none"}, "notes_on_the_results": {"notes": ["Every transition is moved up by 0.34 eV, which makes the least direct gap 1.80 eV, as in HSE06. The band gap in HSE06 is 1.68 eV, and without phonons nothing is absorbed between the two.", "The transition across r²SCAN+rVV10's least direct gap, at Γ, is weak: its Kane energy 2|p|²/m is 0.51 eV, as a mean over polarisations. The first transition at that point whose mean Kane energy is 1 eV or more lies 1.61 eV higher.", "Some polarisation reaches 1 per μm at 1.80 eV, and at 2.89 eV all of them do, a spread of 1.09 eV. The first polarisation lies at 34° from a and the last at 12° from c, 81° apart.", "Up to 9 eV, the mean ε₂, smoothed by 0.1 eV, has 5 peaks, of which the lowest in energy and the most prominent are 1.1 at 2.0 eV, 5.5 at 2.8 eV, 6.2 at 4.4 eV and 6.1 at 7.5 eV.", "Light of 589 nm lies above the direct gap, so the index there is the real part of a complex one, which we haven't tested and which can change fast with the wavelength. The mean index rises by 0.1923 from 656 to 486 nm, for an Abbe number of 7.9, which doesn't count, since the crystal absorbs at or near those wavelengths.", "Sunlight (AM1.5G) offers 22.9 mA/cm² above the band gap of 1.68 eV, of which a film 500 nm thick on a mirror, with no reflection at its front, absorbs 18.3 by direct transitions. With only the radiative loss of a perfect absorber with that gap, a film's efficiency would be 23.3%.", "The remaining notes are on the crystal's structure and ground state.", "The crystal's strongest bonds, judged by their lengths, formed layers before its relaxation, and now form a three-dimensional network."]}, "run_times": {"this_property": ["HSE06 single point with band energies (12 atoms, 50 k-points, bands at 5 k-points): 44 s on 32 vCPUs (Intel Xeon).", "r²SCAN+rVV10 single point with independent-particle optics, 2 runs (12 atoms, 48 k-points): 91 s (1 k-point for the optics, 45 empty bands) and 42 min (94 empty bands, k·p interpolation between the k-points) on 4 vCPUs (Intel Xeon).", "Together these used 3.3 vCPU-hours."]}}